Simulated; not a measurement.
{"formula": "Pt2InSn", "space_group": "P-6m2", "property": "relaxed structure and formation energy", "method": {"name": "r²SCAN", "program": "our DFT code", "known_error": "On alloys and other crystals with few anions or none in our tests, it missed measured formation enthalpies by 0.05 eV per atom and volumes by 1.5% on average. Its competing phases and elements may have used any of our builds. Put on one zero, their energies agreed within 0.13 meV per atom in nine of ten, but about one magnetic run in fifty ended in another state."}, "notes": ["A learned potential took the relaxation's first steps, and DFT finished it. No distortion of lower symmetry was looked for, except any that an order of spins or orbitals brings, so the crystal may be unstable against one.", "The values with spin–orbit coupling rest on a further run, with no atom moved. All the others leave it out. In our tests on six compounds, our DFT code and VASP differed by 0.01 eV per atom on average in the coupling's effect on the formation energy.", "The hull is built from a list of measured and predicted phases of these elements, in the same method. Most of those were relaxed by a learned potential and then loosely by DFT, which in a few left the potential's cell as it was.", "In our tests the cohesive energies of 22 transition metals missed by 0.4 eV per atom on average, and a compound carries its elements' errors in proportion.", "The states at the Fermi level are averaged over about 0.1 eV.", "The formation energy is relative to fcc Pt, tetragonal In and grey Sn.", "r²SCAN puts grey tin, the reference for Sn, about 0.1 eV per atom too far below white tin, the metal (against the real difference in Mehl et al., arXiv:2010.07168). So a metal's formation energy can be about 0.1 eV too high for each Sn atom, as our fit to measured intermetallics also finds, with a wide scatter. That changes its energy above the hull only where elemental Sn is a competing phase."], "values": {"formation_energy_eV_per_atom": -0.625, "energy_above_hull_meV_per_atom": 1, "cohesive_energy_eV_per_atom": 4.88, "band_gap_eV": 0.0, "states_at_fermi_level_per_eV_per_atom": 0.34, "unenhanced_sommerfeld_coefficient_mJ_per_K2_per_mol_of_atoms": 0.8, "density_g_per_cm3": 12.77, "volume_Å3_per_atom": 20.28, "magnetic_order": "none", "formation_energy_with_spin_orbit_eV_per_atom": -0.59, "band_gap_with_spin_orbit_eV": 0.0, "states_at_fermi_level_with_spin_orbit_per_eV_per_atom": 0.36, "dimensions_of_bonding": 3, "is_polar": false, "nearest_neighbours_Å": {"Pt–In": 2.75, "Pt–Sn": 2.75}, "neighbours": {"Pt": "3 Sn at 2.75 Å, 2 Pt at 2.75 and 2.77 Å and 3 In at 2.75 Å", "In": "6 Pt at 2.75 Å", "Sn": "6 Pt at 2.75 Å"}, "shortest_distances_of_other_pairs_Å": {"In–Sn": 3.64}, "lowest_mixture_of_other_formulas": [{"formula": "Pt3In2Sn", "space_group": "Cmcm", "share_of_atoms": 0.75, "formation_energy_eV_per_atom": -0.633, "structure_is_by_analogy": true}, {"formula": "PtSn", "space_group": "P6_3/mmc", "share_of_atoms": 0.25, "formation_energy_eV_per_atom": -0.607, "structure_is_from": "the Materials Project"}], "energy_above_that_mixture_meV_per_atom": 1}, "structure": {"cell": {"a": 4.12, "c": 5.519}, "sites": [["Pt", "2g", 0, 0, 0.251], ["In", "1c", "1/3", "2/3", 0], ["Sn", "1f", "2/3", "1/3", 0.5]], "relaxed_in": "r²SCAN", "before_relaxation": {"source": "a calculated one from the Open Quantum Materials Database", "space_group": "P-6m2", "cell": {"a": 4.165, "c": 5.539}, "sites": [["Pt", "2g", 0, 0, 0.2503], ["In", "1c", "1/3", "2/3", 0], ["Sn", "1f", "2/3", "1/3", 0.5]]}}, "notes_on_the_results": {"notes": ["Another structure of this formula, one from Alexandria in space group Pmmn, is level with the crystal, and has nearly the same volume.", "No lower state came from starting with parallel spins."]}, "run_times": {"relaxation_and_ground_state": ["The learned potential PET-MAD, first guess at the structure, which DFT may not use (4 atoms): 14 s on 4 vCPUs (AMD EPYC).", "Our DFT code, r²SCAN single point, 4 runs (4 atoms): from 6 s (567 k-points, light settings) to 11 s (567 k-points, spin-polarised, light settings) on 4 vCPUs (AMD EPYC), summing to 34 s.", "Our DFT code, r²SCAN relaxation (4 atoms, 567 k-points, 4 steps): 11 s on 4 vCPUs (AMD EPYC).", "Our DFT code, r²SCAN relaxation (4 atoms, 3,072 k-points, 5 steps): 15 s on 16 vCPUs (AMD EPYC).", "Our DFT code, r²SCAN single point with band energies (4 atoms, 700 k-points, bands at 218 k-points): 13 s on 4 vCPUs (AMD EPYC).", "Our DFT code, r²SCAN single point with density of states (4 atoms, 2,156 k-points): 20 s on 4 vCPUs (AMD EPYC).", "Our DFT code, r²SCAN+SOC single point with density of states (4 atoms, 2,156 k-points): 17 s on 16 vCPUs (AMD EPYC).", "Together these used 15 vCPU-minutes."]}}